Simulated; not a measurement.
{"formula": "KCdF3", "space_group": "Pnma", "property": "relaxed structure and formation energy", "method": {"name": "r²SCAN", "program": "dft", "known_error": "On oxides and halides in our tests, it missed measured formation enthalpies by 0.07 eV per atom and volumes by 1% on average. Its competing phases and elements may have used any of our builds. Put on one zero, their energies agreed within 0.13 meV per atom in nine of ten, but about one magnetic run in fifty ended in another state."}, "notes": ["A learned potential took the relaxation's first steps, and DFT finished it. No distortion of lower symmetry was looked for, except any that an order of spins or orbitals brings, so the crystal may be unstable against one.", "The hull is built from a list of measured and predicted phases of these elements, in the same method. Most of those were relaxed by a learned potential and then loosely by DFT, which in a few left the potential's cell as it was.", "A label such as F1 counts that element's sites, in the structure's order.", "The formation energy is relative to bcc K, hcp Cd and F₂ molecules.", "The gap of a halide in r²SCAN is typically 25 to 35% too narrow, by our tests."], "structure": {"cell": {"a": 6.178, "b": 8.632, "c": 6.064}, "sites": [["K", "4c", 0.0436, 0.25, 0.4894], ["Cd", "4a", 0, 0, 0], ["F", "4c", 0.4753, 0.25, 0.5798], ["F", "8d", 0.2088, 0.5422, 0.707]], "relaxed_in": "r²SCAN", "before_relaxation": {"source": "a measured one from the Crystallography Open Database", "space_group": "Pnma", "cell": {"a": 6.103, "b": 8.66, "c": 6.103}, "sites": [["K", "4c", 0.0276, 0.25, 0.4909], ["Cd", "4a", 0, 0, 0], ["F", "4c", 0.4824, 0.25, 0.5663], ["F", "8d", 0.2115, 0.5268, 0.7111]]}}, "values": {"formation_energy_eV_per_atom": -2.707, "energy_above_hull_meV_per_atom": 0, "cohesive_energy_eV_per_atom": 3.62, "band_gap_eV": 4.11, "gap_is_direct": true, "least_direct_gap_eV": 4.11, "density_g_per_cm3": 4.28, "volume_Å3_per_atom": 16.17, "magnetic_order": "none", "dimensions_of_bonding": 3, "is_polar": false, "nearest_neighbours_Å": {"Cd–F": 2.22, "K–F": 2.65}, "neighbours": {"K": "8 F at 2.65 to 3.02 Å [2 more F at 3.48 to 3.55 Å]", "Cd": "6 F (4 at 2.22 and 2 at 2.23 Å) [CdF₆ octahedron]", "F1": "2 Cd at 2.22 Å (154° apart) and 2 K at 2.65 and 2.72 Å", "F2": "2 Cd at 2.22 and 2.23 Å (153° apart) and 3 K (1 at 2.66, 1 at 2.91 and 1 at 3.02 Å)"}, "shortest_distances_of_other_pairs_Å": {"K–Cd": 3.55}, "lowest_mixture_of_other_formulas": [{"formula": "K2CdF4", "space_group": "Pbam", "share_of_atoms": 0.7, "formation_energy_eV_per_atom": -2.77, "structure_is_by_analogy": true}, {"formula": "CdF2", "space_group": "Fm-3m", "share_of_atoms": 0.3, "formation_energy_eV_per_atom": -2.495, "structure_is_from": "the Materials Project"}], "energy_above_that_mixture_meV_per_atom": -19}, "measured": ["Measured at an unlisted temperature: a = 6.103 Å, b = 8.660 Å and c = 6.103 Å (Journal de Physique (Paris) 43, 1227, 1982; COD 1530090). The relaxed volume is 0.3% larger. In the measured cell, the relaxed fractional coordinates put every atom within 0.14 Å of its measured place.", "Measured: volume 16.13 Å³/atom (diffraction)."], "notes_on_the_results": {"notes": ["Through its 6 F, Cd shares corners with 6 Cd (Cd–F–Cd 153 to 154°). That count leaves out K.", "Another structure of this formula, one built by analogy with a form of NaCdF₃, in space group R3c, lies 7 meV per atom above the crystal.", "The relaxed crystal is itself among the listed phases, one from the Materials Project, and the Materials Project or the COD lists a sample in its space group.", "No moments survive from a start with parallel spins.", "The band gap is direct, at Γ."]}, "run_times": {"relaxation_and_ground_state": ["r²SCAN single point, 2 runs (20 atoms): 24 s (36 k-points, spin-polarised) and 25 s (108 k-points) on 4 vCPUs (AMD EPYC).", "r²SCAN relaxation (20 atoms, 36 k-points, 4 steps): 9 s on 16 vCPUs (AMD EPYC).", "r²SCAN single point with band energies, 2 runs (20 atoms, 36 k-points): 8 s (bands at 28 k-points) and 12 s (bands at 72 k-points) on 16 vCPUs (AMD EPYC).", "Together these used 11 vCPU-minutes."]}}